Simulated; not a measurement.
{"material": "amorphous As₅Se₇₀Te₂₅", "nominal_atomic_percent": {"As": 5.0, "Se": 70.0, "Te": 25.0}, "how_its_cells_were_made": "A learned potential (a NEP) cooled 6 melts of about 100 atoms (starting temperature 1200 K) at 0.7 K/ps, under 0.3 GPa, and another, PET-MAD, annealed them. VASP, in r²SCAN+rVV10 without spin, then relaxed each glass's atoms and volume at 0 K. The melts were cooled under a load, which was chosen to bring six trial glasses near their measured densities. So fast a quench leaves more disorder than a real glass has, and the composition may really crystallise or unmix.", "cell": "Number 5 of 6. One cell's values scatter about the glass's.", "atoms_in_the_cell": {"As": 4, "Se": 69, "Te": 25}, "structure": {"method": "A learned potential's quench, last relaxed in r²SCAN+rVV10 by our DFT code.", "cubic_cell_side_angstrom": 14.717, "positions_angstrom": {"As": [[12.93, 7.69, 8.99], [4.15, 14.15, 2.66], [12.13, 4.49, 8.13], [7.18, 10.56, 14.2]], "Se": [[5.13, 2.32, 7.56], [14.63, 13.48, 5.85], [9.93, 1.05, 3.15], [13.98, 9.91, 7.03], [8.74, 6.35, 8.26], [6.03, 0.66, 0.14], [3.26, 5.35, 2.91], [9.59, 0.93, 14.23], [6.87, 10.52, 9.82], [9.69, 13.49, 0.5], [3.92, 0.92, 4.54], [8.1, 5.64, 10.63], [2.4, 0.42, 11.91], [8.75, 14.11, 4.32], [0.45, 10.3, 14.18], [0.13, 4.58, 0.64], [8.05, 12.27, 10.96], [6.08, 0.26, 6.95], [3.58, 12.63, 9.57], [9.38, 10.01, 0.21], [9.22, 8.59, 5.71], [6.56, 12.0, 1.33], [6.14, 11.02, 6.63], [5.87, 8.59, 0.13], [2.9, 5.28, 12.02], [6.13, 8.67, 6.88], [2.07, 13.83, 6.63], [1.41, 6.02, 8.21], [2.71, 10.23, 0.09], [11.11, 7.95, 12.06], [9.97, 2.66, 4.87], [13.24, 13.95, 7.7], [8.58, 6.92, 4.12], [12.17, 5.66, 10.2], [13.84, 1.64, 4.71], [2.62, 10.87, 2.37], [3.8, 1.1, 0.88], [12.45, 0.04, 12.3], [10.11, 0.32, 12.02], [5.75, 13.68, 13.3], [13.34, 3.73, 3.8], [10.96, 9.1, 8.89], [1.1, 1.5, 2.71], [3.78, 8.32, 7.27], [6.37, 10.24, 2.96], [8.09, 0.57, 8.27], [3.32, 2.28, 9.1], [11.96, 10.94, 9.98], [1.68, 4.37, 6.55], [0.89, 9.94, 5.32], [5.27, 5.58, 5.59], [1.96, 13.12, 2.65], [9.69, 4.28, 7.83], [12.38, 9.59, 1.81], [4.91, 11.13, 4.58], [0.66, 8.0, 2.41], [0.35, 12.05, 12.58], [3.8, 4.38, 14.03], [1.1, 3.8, 11.67], [11.93, 12.79, 0.22], [11.91, 7.19, 14.15], [0.55, 10.82, 8.87], [13.18, 13.79, 1.92], [8.09, 7.54, 11.94], [3.54, 6.58, 8.93], [1.37, 2.37, 7.74], [13.52, 1.55, 10.76], [12.36, 3.1, 1.77], [12.71, 6.48, 6.92]], "Te": [[9.3, 13.09, 8.8], [1.67, 13.81, 13.98], [7.75, 3.73, 12.96], [12.22, 10.9, 3.96], [6.59, 0.19, 11.11], [0.59, 14.56, 10.16], [2.32, 6.09, 0.71], [9.36, 4.28, 1.59], [5.76, 2.43, 3.33], [14.27, 1.2, 0.79], [5.52, 7.86, 12.44], [9.9, 6.97, 1.09], [7.08, 3.68, 5.34], [2.04, 7.56, 4.51], [9.48, 10.76, 4.38], [2.67, 11.38, 7.52], [13.98, 5.02, 12.98], [6.08, 6.85, 3.53], [10.77, 10.47, 12.51], [4.59, 10.56, 10.9], [12.89, 7.19, 2.53], [6.74, 4.62, 0.69], [10.75, 13.5, 5.88], [5.58, 2.71, 11.62], [11.68, 1.38, 6.53]]}}, "density": {"method": "The volume that VASP's r²SCAN+rVV10 gave after the learned potential's quench.", "known_error": "It was about 4% under the measured density in 32 chalcogenide glasses and films.", "g_per_cm3": 4.66}, "thermal_conductivity": {"method": "Calculated by the harmonic theory of Allen and Feldman, in r²SCAN+rVV10 without spin, by our plane-wave PAW DFT code. That relaxed the cell's atoms again at its volume, to 0.003 eV/Å, and found its force constants by perturbation theory, at 300 eV and Γ. They were interpolated to 4×4×4 wavevectors, with the long-ranged forces of the Born charges. A mode's diffusivity sums its couplings to the others by the heat flux, and we gave that sum's delta function a Gaussian's standard deviation of 0.32 meV, which is four spacings of the lower half of the modes. The modes have Bose–Einstein statistics, and the structure is frozen at every temperature. Anharmonicity, the long free paths of sound waves, any electrons' heat and a film's interfaces are left out.", "known_error": "It usually reads low, and it failed its check on changes. For about 35 chalcogenide glasses and films at room temperature, it gave a median of about 0.75 of the measured value, and 0.6 to 1.15 for eight in ten. Most bulk selenides read about 0.7, as did Ge₂Sb₂Te₅, the best-measured film, while one laboratory's films and two Te-rich glasses mostly read high. It followed the changes among bulk Ge–Ga–Se glasses, but among like tellurides it did worse than assuming none. Other temperatures are unchecked, and many such glasses soften or crystallise below 600 K.", "cautions": ["Some of these results are doubtful; see the notes after them."], "at_300_k_w_per_m_k": 0.134, "along_x_y_and_z_at_300_k_w_per_m_k": [0.131, 0.13, 0.141], "by_temperature_w_per_m_k": {"100 K": 0.126, "150 K": 0.131, "200 K": 0.132, "250 K": 0.133, "300 K": 0.134, "400 K": 0.134, "500 K": 0.135, "600 K": 0.135}, "notes_on_the_results": {"cautions": ["In this cell, some interpolated modes away from Γ are imaginary, and are left out."]}}, "dielectric_response": {"method": "Perturbation theory in r²SCAN+rVV10 by our DFT code, on one shifted k-point, with the ions' part from the harmonic modes at Γ. One soft mode can dominate that part in a cell.", "known_error": "These weren't checked against measurements, and defect levels in a quenched cell's gap can inflate them. In 99 chalcogenide cells the electronic constant was a median 6% above that of a method in VASP, and the static one 9%.", "electronic_dielectric_constant": 10.7, "static_dielectric_constant": 22.3, "mean_born_charges_e": {"As": 1.67, "Se": -0.5, "Te": 1.12}}, "run_times": ["r²SCAN+rVV10 relaxation, perturbation theory with a field and Allen–Feldman sums in our DFT code (98 atoms): 1,351 s on 16 vCPUs (AMD EPYC)."]}